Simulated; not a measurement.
{"formula": "Cs2AcNpSe4", "space_group": "P2/m", "property": "magnetic ground state among collinear orders", "method": {"name": "r²SCAN+rVV10", "program": "dft", "known_error": "On compounds of Ce, Yb and the actinides in our tests, it told rightly whether a magnet has a net moment or is an antiferromagnet in 29 of 41, and gave moments to 30 of 43 that have no magnetic order."}, "notes": ["The moments are spins alone, and a site's is that within a sphere whose radius is about 0.4 of its atom's shortest bond.", "The values with spin–orbit coupling rest on a further run, with no atom moved and the spins started along c. All the others leave it out. A small change in an actinide's spin doesn't show that the coupling matters little.", "A partly filled 5f shell has several states in r²SCAN, and a calculation can end in one that is up to 0.1 eV per atom above the lowest, with another gap and another ranking of the magnetic orders.", "The moments on neptunium are the spins alone, without the orbital moment, which opposes the spin and is usually as large or larger. The real moments on neptunium, and their order, may be quite different, or they may vanish.", "r²SCAN puts the filled 5f levels of neptunium too high and the empty ones too low, so the real gap may be much wider than r²SCAN's.", "With spin–orbit coupling a gap in r²SCAN+rVV10 is usually too narrow, so it needn't be nearer the real one than the gap without."], "caution": "Some of these results are doubtful; see the notes after them.", "values": {"magnetic_order": "ferromagnetic", "kind_of_order_is_decided_in_this_method": false, "net_moment_μB_per_formula_unit": 4.0, "magnetisation_T": 0.16, "site_moments_μB": {"Np": 3.76}, "with_spin_orbit": {"sizes_of_spin_moments_μB": {"Np": 3.64}, "net_spin_moment_μB_per_formula_unit": 3.88}, "without_it_on_the_same_k_points": {"sizes_of_spin_moments_μB": {"Np": 3.76}, "net_spin_moment_μB_per_formula_unit": 4.0}, "list_of_orders": [{"order": "spins opposed in none of the Np–Np pairs at 4.48 Å, half at 7.76 Å and all at 8.72 Å", "energy_meV_per_magnetic_atom": -0.5}, {"order": "spins opposed in none of the Np–Np pairs at 4.48 Å, all at 7.76 Å and all at 8.72 Å", "energy_meV_per_magnetic_atom": -0.3}, {"order": "spins opposed in none of the Np–Np pairs at 4.48 Å, all at 7.76 Å and none at 8.72 Å", "energy_meV_per_magnetic_atom": -0.3}, {"order": "spins opposed in none of the Np–Np pairs at 4.48 Å, none at 7.76 Å and all at 8.72 Å", "energy_meV_per_magnetic_atom": 0.0}, {"order": "parallel spins", "energy_meV_per_magnetic_atom": 0}, {"order": "spins opposed in all of the Np–Np pairs at 4.48 Å, all at 7.76 Å and all at 8.72 Å", "energy_meV_per_magnetic_atom": 3.6}]}, "structure": {"cell": {"a": 7.757, "b": 4.476, "c": 8.715, "beta": 107.19}, "sites": [["Cs", "1a", 0, 0, 0], ["Cs", "1e", 0.5, 0.5, 0], ["Ac", "1f", 0, 0.5, 0.5], ["Np", "1g", 0.5, 0, 0.5], ["Se", "2m", 0.2439, 0, 0.6969], ["Se", "2n", 0.2808, 0.5, 0.309]], "relaxed_in": "r²SCAN+rVV10", "starting_structure": "a calculated one from the Alexandria database"}, "ground_state": {"method": "r²SCAN+rVV10", "program": "dft", "energy_above_hull_meV_per_atom": 10}, "notes_on_the_results": {"notes": ["By their coarse meshes of k-points, the list's energies can be several meV off.", "The magnetic order is undecided, since the lowest states are too close to rank with confidence. One of them has opposed spins and no net moment, and the values are for another.", "No state is clearly lower than this one, of those found from 12 collinear starts. The list's distances and energies, per Np, are from rougher runs with fewer k-points, on the structure relaxed from parallel spins. With the full k-points, and relaxed only where that promised a gain, the best other state (spins opposed in none of the pairs at 4.48 Å, all at 7.76 Å and all at 8.72 Å) lies 0.3 meV per Np lower. That is so slight that parallel spins are shown by convention. The gap depends on the order: in r²SCAN+rVV10 and on the same k-points, another state, with opposed spins and no net moment, has a gap that is 0.11 eV wider. The list leaves out further states, from +0.2 up."]}}